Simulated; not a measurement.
{"formula": "BaSrZnAs2", "space_group": "Cmc2_1", "property": "electronic permittivity and Born charges", "method": {"name": "HSE06 perturbation theory, with the ions held, on the structure from r²SCAN+rVV10", "program": "dft", "known_error": "In our tests of HSE06 on 19 crystals without moments, the electronic permittivity was typically 2% from the measured one, and at worst 35% too low."}, "notes": ["The structure's stability wasn't tested in HSE06."], "caution": "Some of these results are doubtful; see the notes after them.", "values": {"electronic_permittivity": null, "refractive_index": null, "principal_refractive_indices": null, "birefringence": null, "reflectance_below_the_gap": null, "electronic_polarisability_Å3_per_formula_unit": null, "electronic_permittivity_tensor": null, "born_charges_e": null}, "structure": {"cell": {"a": 4.407, "b": 17.105, "c": 7.53}, "sites": [["Ba", "4a", 0, 0.2059, 0], ["Sr", "4a", 0, 0.0292, 0.3151], ["Zn", "4a", 0, 0.4111, 0.1651], ["As", "4a", 0, 0.1594, 0.5867], ["As", "4a", 0, 0.4416, 0.5227]], "relaxed_in": "r²SCAN+rVV10", "starting_structure": "a guess, made by putting other elements into another crystal's structure, and relaxing or resizing it with learned potentials"}, "ground_state": {"method": "r²SCAN+rVV10", "program": "dft", "energy_above_hull_meV_per_atom": 0, "magnetic_order": "none"}, "notes_on_the_results": {"notes": ["Those differ slightly, which adds to the error of any difference between the runs, and can by itself fail a check.", "The numbers that follow are only as calculated, and are too unsure to count as results. The response to a field didn't converge with the k-points of our usual mesh, and no finer one was run.", "Electronic permittivity ε∞, with the ions held: 8.73 along a, 8.49 along b and 8.88 along c, with a mean of 8.70. Well below the gap and above the vibrations, the mean gives a refractive index of 2.949, and the birefringence is 0.066.", "Born charges in e, as means over directions: Ba +2.61 (principal values +1.77, +2.25 and +3.81), Sr +1.99 (principal values +1.33, +2.21 and +2.42), Zn +1.84 (principal values +1.50, +1.84 and +2.17), As1 −3.20 (principal values −3.53, −3.26 and −2.83), As2 −3.23 (principal values −3.66, −3.11 and −2.93).", "Where the gap without exact exchange is narrow or closed, as it is here, HSE06's electronic permittivity can be far off.", "The remaining notes are on the crystal's structure and ground state.", "At its size, the gap in r²SCAN+rVV10 is typically 20 to 40% too narrow, by our tests, and can be under half the real one."]}, "run_times": {"this_property": ["HSE06 single point (10 atoms, 36 k-points): 22 s on 16 vCPUs (AMD EPYC).", "HSE06 DFPT permittivity and Born charges with their ground state (10 atoms, 36 k-points): 16 min on 32 vCPUs (AMD EPYC).", "r²SCAN DFPT permittivity and Born charges with their ground state (10 atoms, 36 k-points): 72 s on 16 vCPUs (AMD EPYC).", "r²SCAN DFPT permittivity and Born charges with their ground state (10 atoms, 80 k-points, 640-point k-mesh for the density and further k-points of its own for the field's response): 2.4 min on 16 vCPUs (AMD EPYC).", "Together these used 9.7 vCPU-hours."]}}